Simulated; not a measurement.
{"formula": "Sr4CdZn", "space_group": "P4/mmm", "property": "orbital make-up of the electronic states", "method": {"name": "r²SCAN, with Löwdin's projections of the states", "program": "our DFT code", "known_error": "In our tests on 61 crystals, our DFT code and VASP agreed within 0.05 eV on a centre and 1 point on a share nine times in ten, but another choice of orbitals often changes a share by 10 to 60% of itself, and typically moves a centre by 0.1 eV, or by 0.3 for an early metal's d and 0.7 for a metal's p."}, "notes": ["Our DFT code projects the states on free atoms' orbitals, made orthogonal by Löwdin's method, and our own script averages over energy, so counts and shares are approximate.", "A shell's centre is the mean energy of the middle 80% of its filled states, over all its element's atoms, and its marks are the means around their 10% and 90% points. Its count includes its share of the bonds, so a formally empty shell has one too.", "In our tests against measurement (in arXiv:1505.05245 and arXiv:2007.11150), r²SCAN put the d states of Zn and Cd 1.6 to 3.2 eV too high.", "Energies are from the Fermi level, and states are counted down to −17 eV. A shell may have gaps between its marks, so its centre is a mean and needn't be a level. Weight in a distant band can pull a mark far out, and the centre too.", "Densities of states are of both spins, and are converged to about 5%, except beside narrow peaks and in dips. Those at the Fermi level are averaged over about 0.1 eV, so beside a steep edge they take in its tail.", "The rest of the states lies in shells that aren't named, such as most elements' outer s, or in no orbital, as between the atoms. Most metals' empty p shells aren't projected on, so their neighbours' counts and shares take in part of that weight.", "The empty d shell of Sr is projected on for the shares, and not for the counts.", "The d shell of Sr is wide enough to take in part of the neighbours' states, so its weight at the Fermi level can be too high."], "structure": {"cell": {"a": 4.02, "c": 14.51}, "sites": [["Sr", "2g", 0, 0, 0.3726], ["Sr", "2h", 0.5, 0.5, 0.136], ["Cd", "1a", 0, 0, 0], ["Zn", "1d", 0.5, 0.5, 0.5]], "relaxed_in": "r²SCAN", "starting_structure": "a calculated one from the Open Quantum Materials Database"}, "values": {"filled_shells": {"Cd 4d": {"electrons_per_atom": 10.0, "centre_eV": -8.94, "lower_mark_eV": -9.0, "upper_mark_eV": -8.9}, "Zn 3d": {"electrons_per_atom": 10.0, "centre_eV": -7.15, "lower_mark_eV": -7.2, "upper_mark_eV": -7.1}}, "states_at_the_fermi_level_per_eV_per_atom": 0.53, "mean_states_per_eV_per_atom_in_ranges_from_the_fermi_level": {"−1.5 to 0 eV": 0.67, "−0.3 to 0 eV": 0.58, "0 to 0.3 eV": 0.83, "0 to 1.5 eV": 0.97}, "shares_at_the_fermi_level_percent": {"Sr 4d": 77, "the rest": 23}, "states_at_the_fermi_level_per_eV_per_atom_of_its_element": {"Sr 4d": 0.61, "Cd 4d": 0.006, "Zn 3d": 0.005}}, "ground_state": {"method": "r²SCAN", "program": "our DFT code", "energy_above_hull_meV_per_atom": null, "magnetic_order": "antiferromagnetic", "kind_of_order_is_decided_in_this_method": false}, "notes_on_the_results": {"notes": ["Within 1.5 eV of the Fermi level the density of states, per eV and atom and averaged over about 0.1 eV, is highest (1.39) at +1.30 eV. Within 1.5 eV of the Fermi level it is lowest (0.36) at −1.15 eV.", "The remaining notes are on the crystal's structure and ground state.", "The magnetic order is undecided, since the lowest states are too close to rank with confidence. The spin density's absolute value adds up to 0.93 μB per formula unit, and the moments within atomic spheres, without their signs, to 0.07. Before it's relaxed, this state lies 3.2 meV per atom below the one without spin, and 2.4 on a finer k-mesh. Another pattern of the spins is too close in energy to rank, so the pattern is in doubt, and with it the bands near the Fermi level. DFT often gives a metal weak moments that the real one lacks, so this one's may not be real.", "The energy above the hull has no value, since the competing phases weren't searched for spins that no one atom holds, which could lower them too."]}, "run_times": {"this_property": ["Our DFT code, r²SCAN single point with density of states, 2 runs (6 atoms, 243 k-points, 1,280-point k-mesh for the density of states, spin-polarised): 3.2 to 4.3 min each on 4 vCPUs (Intel Xeon).", "Our DFT code, r²SCAN single point with density of states, 2 runs (6 atoms, 243 k-points, 1,280-point k-mesh for the density of states, spin-polarised): 95 s to 1.9 min each on 16 vCPUs (Intel Xeon).", "Together these used 87 vCPU-minutes.", "Of these, the runs added for the analysis of the shells (methods run: r²SCAN) used 43 vCPU-minutes.", "Of these, the runs added for the analysis of the Fermi level (methods run: r²SCAN) used 44 vCPU-minutes.", "A calculation may also rest on runs that weren't added for it."]}}